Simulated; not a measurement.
{"formula": "CaAu2InAl", "space_group": "P4/nmm", "property": "plasma frequency and Fermi velocity", "method": {"name": "r²SCAN", "program": "The DFT code and BoltzTraP2 26.3.1", "known_error": "In our tests on 28 metals, its plasma frequencies missed the measured ones by 13% in the median and were mostly too high, most of all in the magnets Fe and FeSn, at 1.7 and 2.6 times the measured."}, "notes": ["BoltzTraP2 interpolated the bands from 594 irreducible k-points. The sums over the Fermi surface are at 300 K, without spin–orbit coupling. The plasma frequency is Drude's, unscreened. All electrons are taken to have one mean free path λ, which isn't calculated. Correlations that make electrons heavier are left out."], "values": {"plasma_frequency_eV": 5.37, "rms_fermi_velocity_1e5_m_per_s": 7.88, "resistivity_times_mean_free_path_1e-16_ohm_m2": 14.1, "lowest_plasma_frequency_eV": 3.44, "highest_plasma_frequency_eV": 6.11, "resistivity_times_mean_free_path_along_best_axis_1e-16_ohm_m2": 11.0, "resistivity_times_mean_free_path_along_worst_axis_1e-16_ohm_m2": 32.6}, "structure": {"origin_choice": 2, "cell": {"a": 4.46, "c": 10.952}, "sites": [["Ca", "2c", 0.25, 0.25, 0.2381], ["Au", "2a", 0.75, 0.25, 0], ["Au", "2c", 0.25, 0.25, 0.6596], ["In", "2b", 0.75, 0.25, 0.5], ["Al", "2c", 0.25, 0.25, 0.8841]], "relaxed_in": "r²SCAN", "starting_structure": "a calculated one from the Open Quantum Materials Database"}, "ground_state": {"method": "r²SCAN", "program": "dft", "energy_above_hull_meV_per_atom": 4, "magnetic_order": "none"}, "notes_on_the_results": {"notes": ["The plasma frequency is 6.11 eV in the ab plane and 3.44 along c, with a root mean square of 5.37. On their own k-mesh, these sums have 0.39 states per eV and atom at the Fermi level.", "The resistivity times λ is 11.0 × 10⁻¹⁶ Ω m² in the ab plane and 32.6 along c, with a harmonic mean of 14.1."]}, "run_times": {"this_property": ["r²SCAN single point with band energies (10 atoms, 196 k-points, bands at 50 k-points): 17 s on 4 vCPUs (AMD EPYC).", "r²SCAN single point with band energies, 6 runs (10 atoms, 196 k-points): from 10 s (bands at 105 k-points) to 16 s (bands at 594 k-points) on 16 vCPUs (AMD EPYC), summing to 75 s.", "BoltzTraP2, band interpolation and Boltzmann transport, 4 runs (10 atoms, 8 bands): from 9 s (50 irreducible k-points) to 13 s (105 irreducible k-points) on 4 vCPUs (AMD EPYC), summing to 43 s.", "Together these used 24 vCPU-minutes."]}}